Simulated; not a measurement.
{"material": "Hf0.5Zr0.5O2 with Sb on 6.25% of the cation sites and compensating vacancies on 1.56% of the O sites, stress-free", "series": ["Hf0.5Zr0.5O2 with 2 X on cation sites and 1 anion vacancy, in a cell of 32 formula units, stress-free: the element X changes", "Fluorite oxides with 2 Sb on cation sites and 1 anion vacancy, in a cell of 32 formula units, stress-free: the host changes", "Hf0.5Zr0.5O2 with 2n Sb on cation sites and n anion vacancies, in a cell of 32 formula units, stress-free: the number n changes"], "method": "Plane-wave PAW DFT in our DFT code, with static nuclei, in a neutral periodic cell of 32 formula units, Hf15Zr15Sb2O63. Structures were searched with the learned potential PET-MAD, which also proposed the steps, and relaxed on r²SCAN+rVV10's forces at the k-point (¼, ¼, ¼). Values in r²SCAN, PBEsol and LDA are each relaxed again in that functional, on its own lattice, and HSE06's are single points on the r²SCAN+rVV10 structures. Energies, gaps and charges are taken on four k-points that include Γ, after a search for lower electronic states, which also tries spin in the main method, and in the others if the gap is narrow. A gap is between the last filled and the first empty level there, a defect's included. The smooth cutoff is centred at 570 eV, or 510 eV in HSE06. The cell's edges are free and its angles held. The polar phase's long axis is a, its polar and spacer layers alternate along b, and its polar axis is c. Space groups are those of the pure oxides. The starting state was tested for a plateau by relaxing its atoms further, towards 0.001 eV/Å, and then its cell if they moved, and any fall of over 0.5 meV per formula unit was kept. The reversed states and any minimum on a route weren't tested so. The cations are in one fixed quasi-random arrangement. Coordinations are Hoppe's effective ones, with their weighted bond lengths. The dopants' and vacancies' sites aren't searched again in the reversed state, so it can differ in energy. Uniform reversal is a climbing elastic band on which the rows of anions along c are held in step, as is the ions' net shift along a and b. The atoms are otherwise free. A barrier is its top over the starting state. That top wasn't tested for a second unstable direction, so a lower way may lie beside it. The polarisation is half the charge that a reversal moves along c, by Berry phases. Those phases, and the images' and the reversed state's energies, are at (¼, ¼, ¼). The steepest slope is the field along c at which the band's own path would run downhill throughout. Nothing is relaxed in a field, so it only estimates the intrinsic coercive field. Real films switch by nuclei and moving walls, at lower fields. The free path holds no atoms, and its barrier depends on the cell's size. It was searched with PET-MAD, on which its way between the saddles rests. The other methods have only the saddle that is highest in the main one.", "known_errors": ["The checks against measurements give mean differences, for r²SCAN+rVV10 unless another method is named. Our marks were set beforehand. A value's is in brackets, and changes between compositions or stresses have to be within 50% of their size, with 80% going the right way.", "The polarisation by the tetragonal route, against spontaneous ones inferred from Y-doped HfO2 films: 12% off on 3 values (mark 20%). This met our marks.", "That polarisation, against √3 times the remanent one of (111) HfO2 films with Ce, Y or Zr: 2.1 times as large on 5 values (mark 20%); the changes are 46% off; 2 of 2 go the right way. This missed our marks. A remanent value counts only the part of a film that is polar and switches.", "The steepest slope of a uniform reversal's energy against its polarisation, on the route where it's least, against the coercive fields along c of (111) HfO2 films with Ce, Y or Zr: 7.7 times as large on 5 values (mark 50%). This missed our marks. Films switch by nuclei and moving walls.", "Barriers have no measured values. Other dopants weren't checked, nor the effects of vacancies or strain.", "VASP's r²SCAN+rVV10 differs by 4% on 22 barriers (of 74 meV per formula unit on average).", "In undoped crystals, on 24 barriers (of 106 meV per formula unit on average), the differences from the RPA are 5% for r²SCAN+rVV10, 7% for r²SCAN, 5% for PBEsol, 9% for LDA and 12% for HSE06.", "The free path is searched twice, the second time harder, and the lower sound one is kept. ", "Our DFT code warns that the Berry phases' mesh is coarse, but 2×2×4 k-points changed 15 polarisations by 0.3% at most.", "Another quasi-random arrangement of the dopants changed 48 uniform barriers by 11% on average, and 37 meV per formula unit at most."], "starting_state": {"r²SCAN+rVV10": {"a_b_c_A": [5.279, 5.047, 5.079], "volume_per_cation_site_A3": 33.83, "by_element": {"Sb": {"coordination": 5.0, "bond_A": 2.169, "bader_charge_e": 2.02}, "Hf": {"coordination": 6.7, "bond_A": 2.129, "bader_charge_e": 2.73}, "Zr": {"coordination": 6.6, "bond_A": 2.144, "bader_charge_e": 2.69}, "O": {"coordination": 3.4, "bond_A": 2.137, "bader_charge_e": -1.35}}, "mean_anion_shifts_from_fluorite_A": {"tetragonal_along_a": 0.356, "polar_along_c": 0.272, "antipolar_along_c": 0.29}}, "gap_eV": {"r²SCAN+rVV10": 2.57, "HSE06": 3.3}}, "uniform_reversal": {"by the tetragonal structure": {"motion": "The threefold oxygens go back through their fluorite sites, and the same layers end polar.", "barrier_meV_per_formula_unit": {"r²SCAN+rVV10": 55.8, "r²SCAN": 54.7, "PBEsol": 52.3, "LDA": 52.3, "HSE06": 52.6}, "polarisation_uC_per_cm2": {"r²SCAN+rVV10": 45.9, "r²SCAN": 43.8, "PBEsol": 46.8, "LDA": 49.2}, "steepest_slope_as_a_field_there_and_back_MV_per_cm": {"r²SCAN+rVV10": [19.7, 7.1], "r²SCAN": [19.5, 6.7], "PBEsol": [18.7, 6.6], "LDA": [17.4, 6.5]}, "reversed_state's_energy_meV_per_formula_unit": {"r²SCAN+rVV10": 36.5, "r²SCAN": 34.6, "PBEsol": 34.5, "LDA": 36.0}, "r²SCAN+rVV10": {"tetragonal_minimum": "a distorted one, in which only 61% of the Hf and Zr that could have eight bonds keep them", "anions'_mean_travel_against_the_cations_A": 0.503, "effective_charge_of_an_anion_over_that_travel_e": -1.95, "images": {"charge_switched_uC_per_cm2": [0.0, 5.8, 11.5, 18.0, 25.3, 38.8, 45.9, 54.6, 64.0, 72.0, 79.8, 86.2, 91.7], "energy_meV_per_formula_unit": [0.0, 11.4, 34.3, 50.6, 55.8, 45.1, 37.1, 41.6, 50.1, 53.4, 49.5, 41.1, 36.5], "largest_force_left_eV_per_A": 0.07}}, "top": {"r²SCAN+rVV10": {"a_b_c_A": [5.238, 5.085, 5.089], "volume_per_cation_site_A3": 33.88, "by_element": {"Sb": {"coordination": 4.8, "bond_A": 2.157, "bader_charge_e": 2.01}, "Hf": {"coordination": 6.3, "bond_A": 2.121, "bader_charge_e": 2.73}, "Zr": {"coordination": 6.3, "bond_A": 2.138, "bader_charge_e": 2.69}, "O": {"coordination": 3.2, "bond_A": 2.131, "bader_charge_e": -1.35}}, "mean_anion_shifts_from_fluorite_A": {"tetragonal_along_a": 0.303, "polar_along_c": 0.123, "antipolar_along_c": 0.089}}, "gap_eV": {"r²SCAN+rVV10": 2.87, "HSE06": 3.65}}}, "with the layers changing roles": {"motion": "The spacer layers turn polar as the polar ones turn into spacers. Halfway is the Pbcn structure, or the tetragonal one where the antipolar shift vanishes.", "barrier_meV_per_formula_unit": {"r²SCAN+rVV10": 96.1, "r²SCAN": 67.8, "PBEsol": 93.4, "HSE06": 53.8}, "HSE06_along_the_band": {"about": "The r²SCAN+rVV10 top is image 8, where the start is 0. HSE06 was run on each inner image whose r²SCAN+rVV10 energy over the start is positive and exceeds 80% of HSE06's at that top, and its highest counts as its top. Its own path wasn't relaxed.", "energy_by_image_meV_per_formula_unit": {"2": 37.2, "3": 53.8, "4": 47.2, "5": 39.0, "6": 31.4, "7": 37.0, "8": 43.8, "9": 52.5, "10": 42.8, "11": 24.4}}, "another_way": "In r²SCAN+rVV10 this band keeps an antipolar shift halfway, as the Pbcn structure does. A second band to the same state, begun by the tetragonal structure, has a barrier of 66.6 meV per formula unit. So this route's other values aren't for the lowest way to that state.", "polarisation_uC_per_cm2": {"r²SCAN+rVV10": 46.9, "r²SCAN": 44.5, "PBEsol": 47.2, "LDA": 49.4}, "steepest_slope_as_a_field_there_and_back_MV_per_cm": {"r²SCAN+rVV10": [17.6, 13.5], "r²SCAN": [13.9, 10.6], "PBEsol": [16.8, 13.3]}, "reversed_state's_energy_meV_per_formula_unit": {"r²SCAN+rVV10": 23.2, "r²SCAN": 21.0, "PBEsol": 21.9, "LDA": 24.3}, "no_field": "In LDA the band takes another way, or is too irregular for one.", "antipolar_shift_near_halfway_A": {"r²SCAN+rVV10": 0.38, "r²SCAN": 0.39, "PBEsol": 0.35, "LDA": 0.02}, "r²SCAN+rVV10": {"anions'_mean_travel_against_the_cations_A": 0.528, "effective_charge_of_an_anion_over_that_travel_e": -1.91, "images": {"charge_switched_uC_per_cm2": [0.0, 10.0, 21.4, 31.5, 40.7, 44.9, 47.4, 49.2, 52.2, 63.2, 74.0, 84.5, 93.9], "energy_meV_per_formula_unit": [0.0, 17.0, 57.1, 87.4, 96.2, 95.6, 94.9, 95.5, 96.3, 88.4, 64.7, 35.5, 23.2], "largest_force_left_eV_per_A": 0.07}}, "top": {"r²SCAN+rVV10": {"a_b_c_A": [5.601, 5.013, 5.177], "volume_per_cation_site_A3": 36.34, "by_element": {"Sb": {"coordination": 5.0, "bond_A": 2.163, "bader_charge_e": 2.04}, "Hf": {"coordination": 5.8, "bond_A": 2.079, "bader_charge_e": 2.73}, "Zr": {"coordination": 5.7, "bond_A": 2.097, "bader_charge_e": 2.69}, "O": {"coordination": 2.9, "bond_A": 2.091, "bader_charge_e": -1.36}}, "mean_anion_shifts_from_fluorite_A": {"tetragonal_along_a": 0.516, "polar_along_c": -0.03, "antipolar_along_c": 0.344}}, "gap_eV": {"r²SCAN+rVV10": 2.46, "HSE06": 3.17}}}, "across the cation planes": {"motion": "The threefold oxygens go on through a plane of cations, by the Pbcm structure. That moves charge the opposite way to the other two routes.", "barrier_meV_per_formula_unit": {"r²SCAN+rVV10": 147.1, "r²SCAN": 158.8, "PBEsol": 146.7, "LDA": 143.4, "HSE06": 175.8}, "polarisation_uC_per_cm2": {"r²SCAN+rVV10": 69.2, "r²SCAN": 70.6, "PBEsol": 68.6, "LDA": 68.3}, "steepest_slope_as_a_field_there_and_back_MV_per_cm": {"r²SCAN+rVV10": [14.8, 15.2], "r²SCAN": [15.6, 16.4], "PBEsol": [15.3, 16.4], "LDA": [15.1, 16.1]}, "reversed_state's_energy_meV_per_formula_unit": {"r²SCAN+rVV10": 1.2, "r²SCAN": 0.4, "PBEsol": 0.6, "LDA": 1.0}, "r²SCAN+rVV10": {"anions'_mean_travel_against_the_cations_A": 0.71, "effective_charge_of_an_anion_over_that_travel_e": -2.09, "images": {"charge_switched_uC_per_cm2": [0.0, 7.9, 19.3, 34.0, 51.2, 70.2, 88.2, 104.6, 119.1, 130.5, 138.3], "energy_meV_per_formula_unit": [0.0, 9.2, 37.7, 82.5, 127.8, 147.0, 129.2, 86.4, 40.1, 10.2, 1.2], "largest_force_left_eV_per_A": 0.07}}, "top": {"r²SCAN+rVV10": {"a_b_c_A": [5.295, 4.997, 5.001], "volume_per_cation_site_A3": 33.08, "by_element": {"Sb": {"coordination": 5.1, "bond_A": 2.185, "bader_charge_e": 2.01}, "Hf": {"coordination": 6.2, "bond_A": 2.116, "bader_charge_e": 2.71}, "Zr": {"coordination": 6.1, "bond_A": 2.127, "bader_charge_e": 2.67}, "O": {"coordination": 3.1, "bond_A": 2.112, "bader_charge_e": -1.35}}, "mean_anion_shifts_from_fluorite_A": {"tetragonal_along_a": 0.361, "polar_along_c": 0.624, "antipolar_along_c": 0.628}}, "gap_eV": {"r²SCAN+rVV10": 2.71, "HSE06": 3.45}}}}, "easiest_uniform_route": {"r²SCAN+rVV10": "by the tetragonal structure", "r²SCAN": "by the tetragonal structure", "PBEsol": "by the tetragonal structure", "HSE06": "by the tetragonal structure or with the layers changing roles (within 2 meV)", "note": "r²SCAN+rVV10 counts the second band with the layers changing roles. The other methods have only the first bands."}, "lowest_free_path_found": {"search": "PET-MAD relaxed 14 paths, towards 3 reversed states. The one that was kept, by its r²SCAN+rVV10 top, began as the route by the tetragonal structure, taken as a moving front. It has 2 high summits in PET-MAD, of which r²SCAN+rVV10 refined 2. No path began from the second, lower band with the layers changing roles, which might have led to a lower one.", "barrier_meV_per_formula_unit": {"r²SCAN+rVV10": 47.3, "r²SCAN": 45.1, "PBEsol": 46.0, "LDA": 44.2, "HSE06": 42.7}, "r²SCAN+rVV10": {"barrier_eV_per_cell": 1.51, "barrier_over_the_lowest_uniform_one": 0.85, "rows_of_oxygen_at_the_top": {"under a fifth of the way": 0, "on their way": 7, "over four fifths of the way": 1}}, "top": {"r²SCAN+rVV10": {"a_b_c_A": [5.241, 5.088, 5.09], "volume_per_cation_site_A3": 33.93, "by_element": {"Sb": {"coordination": 4.2, "bond_A": 2.111, "bader_charge_e": 2.01}, "Hf": {"coordination": 6.3, "bond_A": 2.12, "bader_charge_e": 2.73}, "Zr": {"coordination": 6.3, "bond_A": 2.138, "bader_charge_e": 2.69}, "O": {"coordination": 3.2, "bond_A": 2.13, "bader_charge_e": -1.35}}, "mean_anion_shifts_from_fluorite_A": {"tetragonal_along_a": 0.303, "polar_along_c": -0.087, "antipolar_along_c": -0.084}}, "gap_eV": {"r²SCAN+rVV10": 3.12, "HSE06": 3.93}}}, "changes": {"from": "Hf0.5Zr0.5O2, stress-free", "the barrier to uniform reversal by the tetragonal structure, in meV per formula unit": {"r²SCAN+rVV10": -6.4, "r²SCAN": -6.4, "PBEsol": -6.9, "LDA": -4.6, "HSE06": -6.8, "methods_agree_on_the_sign": "yes"}, "the barrier to uniform reversal with the layers changing roles, in meV per formula unit": {"r²SCAN+rVV10": -2.2, "r²SCAN": -2.3, "PBEsol": -3.9, "HSE06": -0.5, "methods_agree_on_the_sign": "too close to tell among these, but there is no value in LDA"}, "the barrier to uniform reversal across the cation planes, in meV per formula unit": {"r²SCAN+rVV10": -1.1, "r²SCAN": -3.0, "PBEsol": -5.7, "LDA": -4.9, "HSE06": -5.7, "methods_agree_on_the_sign": "too close to tell"}, "the barrier on the lowest free path found, in meV per formula unit": {"methods_agree_on_the_sign": "yes", "note": "The two paths lead to different reversed states, by different routes, which the methods can rank differently."}, "the polarisation that reverses by the tetragonal structure, in μC/cm²": {"r²SCAN+rVV10": -7.9, "r²SCAN": -8.2, "PBEsol": -7.7, "LDA": -7.5, "methods_agree_on_the_sign": "yes"}, "the polarisation that reverses across the cation planes, in μC/cm²": {"r²SCAN+rVV10": 1.9, "r²SCAN": 2.1, "PBEsol": 1.6, "LDA": 1.6, "methods_agree_on_the_sign": "yes"}}, "r²SCAN+rVV10_structure_at_the_top_by_the_tetragonal_structure": {"cell_A": [[10.475, 0.0, 0.0], [0.0, 10.169, 0.0], [0.0, 0.0, 10.177]], "fractional_positions": {"Sb": "0.9907 0.9837 0.0025; 0.2467 0.4936 0.2637", "Hf": "0.0108 0.0070 0.5107; 0.9893 0.2533 0.7671; 0.0098 0.5090 0.5038; 0.9907 0.7497 0.2574; 0.2514 0.2451 0.5145; 0.2578 0.7506 0.5053; 0.4933 0.2525 0.2618; 0.4928 0.2550 0.7531; 0.5004 0.4950 0.0115; 0.5090 0.5098 0.5076; 0.4929 0.7437 0.2616; 0.7343 0.0149 0.7542; 0.7525 0.2550 0.0112; 0.7648 0.2476 0.5044; 0.7380 0.7431 0.0250", "Zr": "0.9984 0.2447 0.2556; 0.0047 0.5142 0.0122; 0.0028 0.7414 0.7519; 0.2508 0.0063 0.2621; 0.2445 0.9982 0.7611; 0.2526 0.2454 0.0085; 0.2406 0.4980 0.7585; 0.2638 0.7427 0.0079; 0.5065 0.0030 0.0094; 0.5065 0.0092 0.5073; 0.4952 0.7427 0.7560; 0.7420 0.0047 0.2575; 0.7485 0.4994 0.2664; 0.7466 0.5047 0.7658; 0.7615 0.7534 0.5162", "O": "0.1608 0.1563 0.1600; 0.1040 0.1401 0.3987; 0.1448 0.1399 0.6511; 0.0902 0.1217 0.9030; 0.0870 0.3965 0.1504; 0.1567 0.3877 0.4105; 0.0798 0.3945 0.6541; 0.1491 0.3688 0.8925; 0.1218 0.6647 0.1224; 0.1033 0.6469 0.3910; 0.1479 0.6384 0.6348; 0.1051 0.6166 0.8757; 0.0784 0.9179 0.1686; 0.1674 0.8984 0.4119; 0.0881 0.8942 0.6570; 0.1573 0.8691 0.8961; 0.4063 0.1138 0.1478; 0.3562 0.1278 0.3947; 0.3942 0.1153 0.6444; 0.3431 0.1066 0.9004; 0.3518 0.3632 0.1442; 0.4082 0.3728 0.4009; 0.3355 0.3581 0.6539; 0.4043 0.3590 0.8998; 0.4020 0.6272 0.1301; 0.3691 0.6312 0.3964; 0.3960 0.6118 0.6423; 0.3536 0.6083 0.8889; 0.3365 0.8668 0.1472; 0.4123 0.8772 0.3913; 0.3404 0.8607 0.6496; 0.4174 0.8597 0.8990; 0.6520 0.1231 0.1231; 0.6071 0.1338 0.3762; 0.6417 0.1429 0.6254; 0.5911 0.1288 0.8744; 0.5971 0.3764 0.1463; 0.6568 0.3875 0.4066; 0.5845 0.4007 0.6581; 0.6519 0.3877 0.9011; 0.6400 0.6228 0.1491; 0.6114 0.6413 0.3957; 0.6499 0.6402 0.6466; 0.6016 0.6355 0.8995; 0.5913 0.8773 0.1515; 0.6673 0.8970 0.4132; 0.5876 0.8953 0.6593; 0.6839 0.8991 0.9144; 0.9036 0.1182 0.1197; 0.8582 0.1213 0.3743; 0.8942 0.1198 0.6281; 0.8382 0.1441 0.8678; 0.8392 0.3528 0.1639; 0.9091 0.3668 0.4081; 0.8306 0.3567 0.6627; 0.8981 0.3855 0.9040; 0.8848 0.6125 0.1402; 0.8576 0.6216 0.3883; 0.8988 0.6141 0.6371; 0.8569 0.6555 0.8882; 0.8348 0.8524 0.1666; 0.9166 0.8616 0.4192; 0.8402 0.8598 0.6814"}}, "notes_on_the_results": {"doubts": ["In LDA the band with the layers changing roles settled on another way than in r²SCAN+rVV10, so its top (56.9 meV per formula unit) isn't counted as this route's barrier."]}, "run_times": ["tighter r²SCAN+rVV10 relaxations of the phases in our DFT code, 15 runs (95 atoms): 63 to 392 s each on 8 vCPUs (AMD EPYC, Intel Xeon).", "one route's r²SCAN+rVV10 relaxations and elastic bands in our DFT code, with starts and steps from PET-MAD, 5 runs (95 atoms): 865 to 1,622 s each on 8 vCPUs (AMD EPYC, Intel Xeon).", "a search for paths with PET-MAD, and its r²SCAN+rVV10 saddles in our DFT code, 2 runs (95 atoms): 1,493 to 2,932 s each on 16 vCPUs (AMD EPYC 9755, Intel Xeon).", "r²SCAN+rVV10 single points in our DFT code, with a search for lower electronic states and Bader charges (95 atoms): 886 s on 16 vCPUs (AMD EPYC).", "the phases, bands and saddle relaxed again in r²SCAN, in our DFT code, with steps from PET-MAD (95 atoms): 2,084 s on 8 vCPUs (AMD EPYC).", "tighter r²SCAN relaxations of the phases in our DFT code (95 atoms): 352 s on 8 vCPUs (AMD EPYC).", "r²SCAN single points in our DFT code, with a search for lower electronic states (95 atoms): 466 s on 16 vCPUs (AMD EPYC).", "the phases, bands and saddle relaxed again in PBEsol, in our DFT code, with steps from PET-MAD (95 atoms): 2,089 s on 8 vCPUs (AMD EPYC).", "tighter PBEsol relaxations of the phases in our DFT code (95 atoms): 237 s on 8 vCPUs (AMD EPYC).", "PBEsol single points in our DFT code, with a search for lower electronic states (95 atoms): 174 s on 16 vCPUs (Intel Xeon).", "the phases, bands and saddle relaxed again in LDA, in our DFT code, with steps from PET-MAD (95 atoms): 6,376 s on 8 vCPUs (Intel Xeon).", "tighter LDA relaxations of the phases in our DFT code (95 atoms): 284 s on 8 vCPUs (Intel Xeon).", "LDA single points in our DFT code, with a search for lower electronic states (95 atoms): 165 s on 8 vCPUs (AMD EPYC).", "HSE06 single points in our DFT code, with a search for lower electronic states, 2 runs (95 atoms): 81 to 88 s each on one H100.", "r²SCAN+rVV10 single points in our DFT code, with a search for lower electronic states and Berry phases (95 atoms): 1,606 s on 16 vCPUs (Intel Xeon 6975P-C).", "r²SCAN single points in our DFT code, with a search for lower electronic states and Berry phases (95 atoms): 1,078 s on 16 vCPUs (AMD EPYC).", "PBEsol single points in our DFT code, with a search for lower electronic states and Berry phases (95 atoms): 398 s on 16 vCPUs (Intel Xeon).", "LDA single points in our DFT code, with a search for lower electronic states and Berry phases (95 atoms): 700 s on 8 vCPUs (Intel Xeon).", "r²SCAN+rVV10 single points in our DFT code, with a search for lower electronic states, 3 runs (95 atoms): 163 to 475 s each on 16 vCPUs (AMD EPYC, Intel Xeon)."]}